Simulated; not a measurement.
{"material": "Ag(111) on Na₂O(111) (antifluorite structure)", "family": "metal films on oxides and halides", "design": {"metal": "Ag(111)", "substrate": "Na2O(111)"}, "interface": "Ag(111) on Na₂O(111) (antifluorite structure)", "metal_structure": "fcc", "model": "A clean film on a clean face, at 0 K. It is strained to a common cell with at least six of its atoms to a layer, and never to a smaller one or a multiple of that, even where the two lattices match, so it usually meets the face at many different sites. The work of adhesion is the work to part them, or twice the metal's surface energy if that is less. The contact angle follows from it by the Young–Dupré equation.", "method": "r²SCAN+rVV10 with PAW at 450 eV, in the DFT code. The learned potential PET-MAD searched for the face's reconstruction and the film's placing, and DFT relaxed the lowest that it found, with the ceramic's lower half held and the film's outer layers rigid. There is no dipole correction. Each material's crystal and surface energy, and an insulator's band edges, were calculated once beforehand, and aren't among this design's timed runs.", "check_against_measurements": {"summary": "The work of adhesion was compared with published wetting, mostly read at second hand (Harding 1970, Ogino 1973, Li 1992, Gladkikh 2015, and others). Nearly all is of liquid drops, whose works were divided by 0.78, the median ratio of the liquids' measured tensions to the calculated surface energies. On 46 pairs, changes were 0.73 J/m² off, against 0.84 for predicting none, but changes of substrate alone were no better than predicting none, and Fe, Co and Ni on silica came out about 1 J/m² too low. So the least change is supported only for a change of metal. A single contact angle, fitted to all pairs, does better, at 0.60. Pairs that reacted in the laboratory were left out, though some are allowed here, such as Ti on MgO. The angle was not scored, and the height and the barrier are unchecked. Three pairs that were found later, on Y₂O₃ and BaTiO₃, were missed by 0.4 to 0.6 J/m², and leave those figures nearly as they are. Only 16 of the listed crystals were compared, so the rest are unchecked, as are films of Sb, Bi and compounds.", "properties": {"work of adhesion": {"bar": "missed, with an error in a change of 0.73 J/m² where at most 0.45 was allowed, and 73% of signs right where 80% were needed", "least_change_taken_as_resolved": "0.8 J/m²"}}, "failed": {"a work of adhesion's change between two substrates": "an error in a change of 0.68 J/m², against a bar of 0.45 and 0.60 for predicting no change"}}, "work_of_adhesion_J_per_m2": 0.51, "work_to_part_J_per_m2": 0.51, "work_to_part_before_sides_relax_J_per_m2": 0.54, "work_to_part_by_PET_MAD_J_per_m2": 0.36, "given_back_as_sides_relax_J_per_m2": {"film": 0.01, "ceramic": 0.02}, "contact_angle_degrees": 126, "metal_surface_energy_J_per_m2": 1.24, "ceramic_surface_energy_mean_of_both_faces_J_per_m2": 0.49, "first_layer_above_highest_ceramic_atom_angstrom": 2.88, "first_layer_to_nearest_ceramic_atom": {"Ag–Na": {"least_angstrom": 3.01, "mean_angstrom": 3.23, "film_atoms": 7, "film_atoms_near_the_least": 5, "near_means_within_angstrom": 0.35}, "Ag–O": {"least_angstrom": 3.78, "mean_angstrom": 4.05, "film_atoms": 7, "film_atoms_near_the_least": 4, "near_means_within_angstrom": 0.35}}, "in_the_top_angstrom_of_a_cell_of_the_bare_face": "1 Na and 1 O", "area_angstrom2": 52.0, "film_principal_strains": [0.0161, 0.0161], "angle_as_laid_between_film_shortest_in_plane_bond_and_face_shortest_repeat_degrees": 19.1, "k_mesh": [4, 4, 1], "electron_barrier_with_HSE06_edges_eV": 2.49, "ceramic_HSE06_gap_on_its_mesh_eV": 3.55, "barrier_range_over_the_middle_atoms_eV": 0.04, "barrier_definition": "The bulk's HSE06 conduction edge, lined up on the electrostatic potential at the slab's middle atoms, less the slab's r²SCAN+rVV10 Fermi level. The range is the span of those atoms' line-ups. That span is between single sites of a thin, relaxed slab, and isn't the mean's error. In 173 test designs the innermost atoms alone moved the mean by at most about 0.25 eV.", "bulk_HSE06_and_r2SCAN_edges_seconds_on_16_CPUs": 11, "crystals": ["Na₂O is indexed in Fm-3m, with a = 5.478 Å, as DFT relaxed it. It started from the Crystallography Open Database's entry 1010876, which PET-MAD relaxed first."], "structure_relaxed_by_PET_MAD": {"cell_angstrom": [[7.747, 0.0, 0.0], [3.873, 6.709, 0.0], [0.0, 0.0, 28.995]], "elements": ["Na", "Na", "Na", "Na", "O", "O", "O", "O", "Na", "Na", "Na", "Na", "Na", "Na", "Na", "Na", "O", "O", "O", "O", "Na", "Na", "Na", "Na", "Na", "Na", "Na", "Na", "O", "O", "O", "O", "Na", "Na", "Na", "Na", "Ag", "Ag", "Ag", "Ag", "Ag", "Ag", "Ag", "Ag", "Ag", "Ag", "Ag", "Ag", "Ag", "Ag", "Ag", "Ag", "Ag", "Ag", "Ag", "Ag", "Ag", "Ag", "Ag", "Ag", "Ag", "Ag", "Ag", "Ag"], "positions_angstrom": [[3.872, 2.235, 5.5], [5.809, 5.589, 5.5], [7.745, 2.235, 5.5], [9.682, 5.589, 5.5], [1.935, 1.116, 6.307], [3.872, 4.471, 6.307], [5.809, 1.116, 6.307], [7.745, 4.471, 6.307], [11.619, 6.707, 7.095], [9.682, 3.353, 7.095], [7.745, 6.707, 7.095], [5.809, 3.353, 7.095], [1.936, 1.118, 8.681], [3.873, 4.472, 8.681], [5.81, 1.118, 8.681], [7.747, 4.472, 8.681], [0.0, 0.0, 9.472], [1.937, 3.354, 9.472], [3.873, 0.0, 9.472], [5.81, 3.354, 9.472], [3.873, 2.234, 10.287], [5.811, 5.586, 10.287], [7.751, 2.238, 10.288], [9.681, 5.589, 10.288], [11.622, 6.708, 11.888], [9.691, 3.356, 11.9], [7.742, 6.71, 11.898], [5.81, 3.348, 11.894], [3.872, 2.235, 12.63], [5.808, 5.589, 12.631], [7.75, 2.232, 12.632], [9.682, 5.59, 12.638], [1.928, 1.124, 13.554], [3.885, 4.484, 13.559], [5.812, 1.098, 13.565], [7.751, 4.466, 13.559], [11.29, 3.485, 16.456], [8.525, 2.558, 16.38], [13.521, 1.617, 16.517], [10.78, 0.626, 16.448], [11.863, 6.404, 16.395], [16.866, 5.436, 16.362], [14.047, 4.486, 16.418], [12.967, 3.209, 18.815], [10.193, 2.235, 18.793], [7.451, 1.281, 18.801], [12.416, 0.307, 18.804], [13.517, 6.071, 18.792], [10.752, 5.12, 18.778], [15.74, 4.158, 18.763], [14.631, 2.877, 21.142], [11.864, 1.918, 21.142], [9.097, 0.96, 21.142], [6.33, 0.002, 21.142], [15.184, 5.752, 21.142], [12.417, 4.794, 21.142], [9.65, 3.835, 21.142], [11.311, 3.516, 23.495], [8.544, 2.557, 23.495], [13.524, 1.599, 23.495], [10.757, 0.641, 23.495], [11.864, 6.391, 23.495], [16.844, 5.433, 23.495], [14.077, 4.474, 23.495]]}, "structure_relaxed_by_DFT": {"cell_angstrom": [[7.747, 0.0, 0.0], [3.873, 6.709, 0.0], [0.0, 0.0, 28.995]], "elements": ["Na", "Na", "Na", "Na", "O", "O", "O", "O", "Na", "Na", "Na", "Na", "Na", "Na", "Na", "Na", "O", "O", "O", "O", "Na", "Na", "Na", "Na", "Na", "Na", "Na", "Na", "O", "O", "O", "O", "Na", "Na", "Na", "Na", "Ag", "Ag", "Ag", "Ag", "Ag", "Ag", "Ag", "Ag", "Ag", "Ag", "Ag", "Ag", "Ag", "Ag", "Ag", "Ag", "Ag", "Ag", "Ag", "Ag", "Ag", "Ag", "Ag", "Ag", "Ag", "Ag", "Ag", "Ag"], "positions_angstrom": [[3.872, 2.235, 5.5], [5.809, 5.589, 5.5], [7.745, 2.235, 5.5], [9.682, 5.589, 5.5], [1.935, 1.116, 6.307], [3.872, 4.471, 6.307], [5.809, 1.116, 6.307], [7.745, 4.471, 6.307], [11.619, 6.707, 7.095], [9.682, 3.353, 7.095], [7.745, 6.707, 7.095], [5.809, 3.353, 7.095], [1.936, 1.118, 8.681], [3.873, 4.472, 8.681], [5.81, 1.118, 8.681], [7.747, 4.472, 8.681], [0.0, 0.0, 9.472], [1.937, 3.354, 9.472], [3.873, 0.0, 9.472], [5.81, 3.354, 9.472], [3.874, 2.236, 10.275], [5.81, 5.589, 10.275], [7.747, 2.238, 10.277], [9.682, 5.591, 10.278], [11.622, 6.71, 11.894], [9.687, 3.355, 11.9], [7.739, 6.709, 11.899], [5.809, 3.353, 11.901], [3.872, 2.237, 12.643], [5.808, 5.59, 12.647], [7.748, 2.236, 12.651], [9.68, 5.591, 12.654], [1.928, 1.124, 13.555], [3.879, 4.487, 13.549], [5.805, 1.105, 13.538], [7.748, 4.468, 13.555], [11.286, 3.502, 16.452], [8.514, 2.578, 16.387], [13.513, 1.637, 16.498], [10.765, 0.644, 16.453], [11.855, 6.417, 16.413], [16.856, 5.455, 16.388], [14.04, 4.507, 16.426], [12.962, 3.214, 18.767], [10.187, 2.242, 18.749], [7.443, 1.287, 18.752], [12.415, 0.315, 18.757], [13.514, 6.079, 18.752], [10.75, 5.123, 18.74], [15.734, 4.164, 18.724], [14.638, 2.862, 21.049], [11.871, 1.904, 21.049], [9.104, 0.946, 21.049], [6.338, -0.013, 21.049], [15.191, 5.738, 21.049], [12.424, 4.779, 21.049], [9.658, 3.821, 21.049], [11.318, 3.501, 23.402], [8.551, 2.543, 23.402], [13.531, 1.584, 23.402], [10.764, 0.626, 23.402], [11.871, 6.377, 23.402], [16.851, 5.418, 23.402], [14.084, 4.46, 23.402]]}, "run_times": ["search of a film's placings with PET-MAD (64 atoms): 40 s on 16 vCPUs (AMD EPYC).", "r²SCAN+rVV10 relaxation of a slab, 5 runs (28 to 64 atoms): 23 to 189 s each on 16 vCPUs (AMD EPYC, Intel Xeon).", "r²SCAN+rVV10 levels of a slab (64 atoms): 111 s on 16 vCPUs (Intel Xeon)."]}